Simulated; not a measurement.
{"formula": "Ga2Te5", "space_group": "Cmc2_1", "property": "Seebeck coefficient against doping and temperature", "of": {"carriers": "electrons"}, "method": {"name": "Boltzmann equation at a constant relaxation time, on HSE06's bands with spin–orbit coupling, as our own script fitted them to its levels and r²SCAN's", "program": "The DFT code and BoltzTraP2 26.3.1", "known_error": "In our tests on 16 doped crystals with gaps under 1 eV in r²SCAN, it missed 66 measured coefficients by 20 μV/K in the median, and nine in ten by under 70."}, "notes": ["BoltzTraP2 interpolated the bands from 624 k-points that symmetry leaves distinct, and misses further points near the edges by about 3 meV.", "Each mass is that of one parabolic band with as many electrons and the same conductivity or Seebeck coefficient. Those are of the electrons alone, and count the undoped crystal's own among them.", "While one sign of carrier conducts, the coefficient depends on how the relaxation time changes with energy, and not on its length. The second set of values has scattering in proportion to the density of states, which in doped crystals missed measurements by more, nearly always falling short, and sometimes had the wrong sign.", "The highest power factor is sought among the dopings of 10¹⁷ to 10²¹ per cm³ that give the coefficient the carriers' own sign, and leave the Fermi level within 0.5 eV of the gap.", "Doping only moves the Fermi level in the static crystal's bands, which is crude at 10²¹ per cm³. Phonon drag and polarons are left out, and whether the crystal can be so doped or so heated isn't calculated.", "The remaining notes are on the crystal's structure and ground state.", "Without spin–orbit coupling, a narrow gap in r²SCAN+rVV10 of a compound of Sb, Te, Hg or Tl can be too wide as well as too narrow."], "caution": "Some of these results are doubtful; see the notes after them.", "values": {"net_doping_per_cm3": [1e+18, 1e+19, 1e+20, 1e+21], "seebeck_coefficient_microvolt_per_K": {"300 K": [-544, -347, -157, -14], "600 K": [-610, -412, -215, -39], "900 K": [-609, -447, -250, -69]}, "seebeck_coefficient_with_scattering_by_density_of_states_microvolt_per_K": {"300 K": [-508, -312, -137, 13], "600 K": [-590, -393, -199, -2], "900 K": [-594, -425, -227, -23]}, "seebeck_coefficient_by_axis_microvolt_per_K": {"a": {"300 K": [-552, -354, -163, -15], "600 K": [-615, -417, -219, -35], "900 K": [-620, -448, -250, -59]}, "b": {"300 K": [-545, -350, -173, -8], "600 K": [-623, -425, -228, -42], "900 K": [-580, -461, -264, -95]}, "c": {"300 K": [-516, -319, -128, -11], "600 K": [-583, -385, -190, -61], "900 K": [-560, -436, -243, -116]}}, "conductivity_over_relaxation_time_1e18_per_ohm_m_s": {"300 K": [0.066, 0.65, 6.2, 39], "600 K": [0.057, 0.56, 5.4, 36], "900 K": [0.052, 0.49, 4.8, 33]}, "conductivity_over_relaxation_time_by_axis_1e18_per_ohm_m_s": {"a": {"300 K": [0.15, 1.5, 14, 100], "600 K": [0.14, 1.4, 13, 91], "900 K": [0.13, 1.2, 12, 80]}, "b": {"300 K": [0.0073, 0.072, 0.67, 5.2], "600 K": [0.0068, 0.068, 0.67, 4.9], "900 K": [0.0068, 0.063, 0.62, 4.7]}, "c": {"300 K": [0.041, 0.4, 3.3, 13], "600 K": [0.028, 0.27, 2.5, 13], "900 K": [0.024, 0.22, 2.0, 14]}}, "undoped_seebeck_coefficient_microvolt_per_K": {"600 K": -177, "900 K": -140}, "undoped_seebeck_coefficient_with_scattering_by_density_of_states_microvolt_per_K": {"600 K": -51, "900 K": -226}, "undoped_seebeck_coefficient_by_axis_microvolt_per_K": {"a": {"600 K": -354, "900 K": -268}, "b": {"600 K": 402, "900 K": 185}, "c": {"600 K": 199, "900 K": 183}}, "undoped_conductivity_over_relaxation_time_1e18_per_ohm_m_s": {"600 K": 0.00023, "900 K": 0.015}, "undoped_conductivity_over_relaxation_time_by_axis_1e18_per_ohm_m_s": {"a": {"600 K": 0.00048, "900 K": 0.033}, "b": {"600 K": 5e-05, "900 K": 0.003}, "c": {"600 K": 0.00015, "900 K": 0.0099}}, "undoped_carriers_of_each_sign_per_cm3": {"600 K": 2300000000000000.0, "900 K": 1.8e+17}, "fermi_level_above_the_conduction_band_bottom_eV": {"300 K": [-0.1, -0.04, 0.03, 0.26], "600 K": [-0.26, -0.14, -0.01, 0.24], "900 K": [-0.43, -0.25, -0.06, 0.22]}, "conductivity_mass_in_electron_masses": {"300 K": [0.43, 0.43, 0.46, 0.72], "600 K": [0.5, 0.5, 0.52, 0.77], "900 K": [0.57, 0.57, 0.59, 0.85]}, "seebeck_mass_in_electron_masses": {"300 K": [1.5, 1.5, 1.4, 0.47], "600 K": [1.2, 1.2, 1.2, 0.65], "900 K": [1.1, 1.1, 1.0, 0.79]}, "highest_power_factor_over_relaxation_time_1e10_W_per_m_K2_s": {"300 K": 15, "600 K": 26, "900 K": 34}, "doping_at_that_power_factor_per_cm3": {"300 K": 9e+19, "600 K": 2e+20, "900 K": 2e+20}, "seebeck_coefficient_at_that_power_factor_microvolt_per_K": {"300 K": -166, "600 K": -177, "900 K": -182}, "gap_of_these_bands_eV": 1.12}, "structure": {"cell": {"a": 4.163, "b": 16.073, "c": 13.551}, "sites": [["Ga", "4a", 0, 0.0042, 0], ["Ga", "4a", 0, 0.3868, 0.343], ["Te", "4a", 0, 0.014, 0.802], ["Te", "4a", 0, 0.1442, 0.5707], ["Te", "4a", 0, 0.239, 0.2692], ["Te", "4a", 0, 0.3083, 0.9193], ["Te", "4a", 0, 0.3969, 0.5416]], "relaxed_in": "r²SCAN+rVV10", "starting_structure": "a guess, made by putting other elements into another crystal's structure, and relaxing or resizing it with learned potentials"}, "ground_state": {"method": "r²SCAN+rVV10", "program": "dft", "energy_above_hull_meV_per_atom": 8, "magnetic_order": "none"}, "notes_on_the_results": {"notes": ["The bands are r²SCAN's, corrected by a fit to HSE06's own levels at 48 k-points. Near the edges the fit misses a point that is left out of it by about 16 meV, on average.", "The bands have a gap of 1.12 eV, against a gap of 0.86 eV in r²SCAN with spin–orbit coupling.", "Within 0.3 eV of their bottom, the conduction bands have minima at the zone-boundary point k = (0, 1, 0) (one valley), at a point near k = (0, 0.23, 0.31) (2 valleys), at the zone-boundary point k = (0, 1, 0) (one valley, 0.04 eV higher), at Γ (one valley, 0.24 eV higher) and further off at other points. Here k is in the reciprocal axes of the conventional cell. Near the valence band's top the fit misses one of HSE06's own levels by 35 meV. Valleys with a barrier of under 15 meV between them count as one.", "The undoped crystal's own electrons and holes change the coefficient by 10 μV/K or more up to 10¹⁸ per cm³ at 900 K, and the second set's often at heavier doping and lower temperature too. Those values hang on the gap, and on giving electrons and holes the same relaxation time.", "The undoped values hang on the gap, and the coefficient above all on the assumption that electrons and holes have the same relaxation time. At 600 K they hold only for a perfect crystal, since a real one's defects can outnumber so few carriers. At 600 K the coefficient can be tens of μV/K off, since the sums count no state over 18 kT from the Fermi level. At 300 K the gap is too wide for the sums to give them.", "The values without an axis are for grains of all orientations side by side. It can conduct under 5% as well along b as it does at best, so the coefficient there is of little use, and a few carriers of the other sign can set it.", "The remaining notes are on the crystal's structure and ground state.", "The crystal lies 8 meV per atom above another structure of this formula, one from the Materials Project in space group I4/m."]}, "run_times": {"this_property": ["r²SCAN single point, 2 runs (14 atoms): 18 s (24 k-points) and 36 s (96 k-points) on 4 vCPUs (AMD EPYC).", "r²SCAN single point with band energies, 2 runs (14 atoms, 24 k-points): 16 s (bands at 34 k-points) and 19 s (bands at 52 k-points) on 16 vCPUs (AMD EPYC).", "r²SCAN+SOC single point with band energies, 13 runs (14 atoms, 24 k-points): from 19 s (bands at 6 k-points) to 3.7 min (bands at 64 k-points) on 16 vCPUs, summing to 20 min.", "Gaussian-process model of a hybrid's correction to the bands, 4 runs: 5 to 8 s each on 4 vCPUs (AMD EPYC), summing to 24 s.", "HSE06+SOC single point with band energies, 6 runs (14 atoms, 10 k-points, light settings): from 3.7 min to 5.1 min (both of those: bands at 6 k-points) on 32 vCPUs (Intel Xeon), summing to 27 min.", "BoltzTraP2, band interpolation and Boltzmann transport (14 atoms, 26 bands, 624 irreducible k-points): 16 s on 4 vCPUs (AMD EPYC).", "BoltzTraP2, band interpolation and search for valleys (14 atoms, 26 bands, 624 irreducible k-points): 12 s on 4 vCPUs (AMD EPYC).", "Together these used 20 vCPU-hours."]}}